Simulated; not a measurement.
{"material": "amorphous Ge₂₈Sn₈Te₆₄", "nominal_atomic_percent": {"Ge": 28.0, "Sn": 8.0, "Te": 64.0}, "how_its_cells_were_made": "A learned potential (a NEP) cooled 6 melts of about 100 atoms (starting temperature 1200 K) at 0.7 to 2.1 K/ps, under 0.3 GPa, and another, PET-MAD, annealed them. VASP, in r²SCAN+rVV10 without spin, then relaxed each glass's atoms and volume at 0 K. The melts were cooled under a load, which was chosen to bring six trial glasses near their measured densities. So fast a quench leaves more disorder than a real glass has, and the composition may really crystallise or unmix.", "cell": "Number 2 of 6. One cell's values scatter about the glass's.", "atoms_in_the_cell": {"Ge": 28, "Sn": 8, "Te": 64}, "structure": {"method": "A learned potential's quench, last relaxed in r²SCAN+rVV10 by our DFT code.", "cubic_cell_side_angstrom": 14.941, "positions_angstrom": {"Ge": [[1.97, 2.34, 3.85], [3.06, 12.42, 7.95], [4.12, 4.93, 11.36], [11.99, 0.13, 4.67], [4.55, 11.57, 3.89], [2.02, 13.97, 1.66], [4.01, 2.54, 0.78], [11.8, 2.67, 6.11], [11.61, 10.9, 7.15], [6.0, 3.13, 3.98], [7.1, 9.28, 0.81], [9.01, 6.25, 1.09], [11.19, 7.41, 0.23], [1.83, 9.75, 12.54], [9.07, 10.82, 7.0], [14.0, 6.4, 5.43], [6.95, 13.49, 6.66], [0.56, 13.97, 13.16], [13.55, 10.74, 13.86], [9.82, 10.22, 13.27], [5.79, 11.63, 13.05], [6.58, 7.38, 4.48], [9.68, 11.5, 9.88], [0.27, 3.55, 7.35], [3.99, 3.19, 7.63], [13.14, 3.95, 0.77], [0.25, 2.17, 0.41], [2.05, 8.84, 6.2]], "Sn": [[0.61, 13.35, 5.23], [13.5, 11.26, 10.85], [9.34, 6.87, 9.33], [9.62, 2.47, 1.88], [3.92, 0.88, 11.06], [7.73, 14.19, 2.73], [14.48, 6.93, 13.24], [7.5, 2.98, 10.19]], "Te": [[1.72, 14.48, 8.92], [4.49, 11.32, 9.83], [10.2, 14.44, 6.56], [7.29, 1.53, 0.73], [11.49, 10.1, 0.61], [2.24, 6.89, 7.92], [8.61, 8.24, 6.71], [7.51, 7.45, 13.99], [3.06, 6.16, 13.44], [4.29, 13.54, 5.91], [10.3, 4.6, 3.62], [4.23, 12.27, 0.25], [6.85, 5.18, 8.35], [6.02, 4.39, 1.52], [13.09, 12.63, 3.84], [11.21, 5.04, 7.76], [7.78, 0.76, 5.25], [1.88, 11.61, 3.27], [12.34, 10.04, 4.81], [11.53, 7.2, 5.35], [4.52, 9.45, 5.63], [0.09, 0.6, 2.97], [12.53, 13.16, 7.96], [7.55, 13.76, 9.99], [9.29, 4.75, 11.62], [5.66, 3.11, 12.45], [14.17, 13.03, 0.23], [4.03, 0.77, 2.88], [0.78, 7.9, 4.12], [6.56, 9.93, 8.36], [9.48, 0.92, 10.12], [6.37, 14.21, 12.51], [0.91, 10.98, 7.3], [4.16, 4.9, 5.16], [11.72, 9.36, 9.26], [14.44, 6.52, 8.04], [11.44, 3.5, 10.15], [4.21, 8.61, 12.67], [7.76, 11.6, 4.85], [0.25, 8.64, 10.83], [12.42, 1.56, 12.98], [2.4, 3.59, 9.87], [2.43, 0.71, 13.97], [4.52, 6.52, 2.71], [7.95, 9.63, 10.87], [14.08, 3.82, 4.78], [7.95, 11.61, 14.82], [10.85, 12.44, 12.14], [13.41, 6.53, 1.41], [10.68, 14.84, 2.28], [10.68, 3.85, 14.63], [5.49, 6.83, 10.21], [14.2, 3.79, 13.13], [5.61, 1.28, 8.55], [7.89, 4.92, 5.02], [2.11, 1.48, 6.64], [1.86, 4.05, 1.61], [14.07, 0.12, 11.27], [11.7, 7.45, 12.59], [8.58, 8.47, 2.83], [4.55, 9.72, 1.39], [1.9, 12.25, 11.67], [0.67, 9.24, 14.85], [13.33, 1.81, 8.2]]}}, "density": {"method": "The volume that VASP's r²SCAN+rVV10 gave after the learned potential's quench.", "known_error": "It was about 4% under the measured density in 32 chalcogenide glasses and films.", "g_per_cm3": 5.55}, "thermal_conductivity": {"method": "Calculated by the harmonic theory of Allen and Feldman, in r²SCAN+rVV10 without spin, by our plane-wave PAW DFT code. That relaxed the cell's atoms again at its volume, to 0.003 eV/Å, and found its force constants by perturbation theory, at 300 eV and Γ. They were interpolated to 4×4×4 wavevectors. The long-ranged forces of the Born charges are left out in this cell, where the filled and empty levels at that k-point, which may be a defect's, lie within 0.5 eV, and the levels there are smeared by 0.05 eV. A mode's diffusivity sums its couplings to the others by the heat flux, and we gave that sum's delta function a Gaussian's standard deviation of 0.28 meV, which is four spacings of the lower half of the modes. The modes have Bose–Einstein statistics, and the structure is frozen at every temperature. Anharmonicity, the long free paths of sound waves, any electrons' heat and a film's interfaces are left out.", "known_error": "It usually reads low, and it failed its check on changes. For about 35 chalcogenide glasses and films at room temperature, it gave a median of about 0.75 of the measured value, and 0.6 to 1.15 for eight in ten. Most bulk selenides read about 0.7, as did Ge₂Sb₂Te₅, the best-measured film, while one laboratory's films and two Te-rich glasses mostly read high. It followed the changes among bulk Ge–Ga–Se glasses, but among like tellurides it did worse than assuming none. Other temperatures are unchecked, and many such glasses soften or crystallise below 600 K.", "cautions": ["Some of these results are doubtful; see the notes after them."], "at_300_k_w_per_m_k": 0.156, "along_x_y_and_z_at_300_k_w_per_m_k": [0.15, 0.179, 0.138], "by_temperature_w_per_m_k": {"100 K": 0.147, "150 K": 0.152, "200 K": 0.154, "250 K": 0.155, "300 K": 0.156, "400 K": 0.156, "500 K": 0.157, "600 K": 0.157}, "notes_on_the_results": {"cautions": ["In this cell, some interpolated modes away from Γ are imaginary, and are left out."]}}, "notes_on_the_results": {"remarks": ["2 of the 6 melts showed Bragg peaks at first, and ended amorphous only when cooled again, faster."]}, "run_times": ["r²SCAN+rVV10 relaxation, perturbation theory and Allen–Feldman sums in our DFT code (100 atoms): 3,403 s on 16 vCPUs (Intel Xeon)."]}